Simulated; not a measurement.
{"title": "Infrared bands before and after a step. Co-reactant's ligand exchange, on β-Si₃N₄(0001) with 6.0 NH₂ and 6.0 NH per nm²: first Hf(NEtMe)₄ binds at N–H and loses NEtMe as HNEtMe; then NH₃ replaces the grafted group's NEtMe with NH₂, releasing HNEtMe; and in this step NH₃ replaces the grafted group's NEtMe with NH₂, releasing HNEtMe", "sort": "co-reactant's ligand exchange", "process": "Steps of this sort occur in a co-reactant's half-cycle of atomic layer deposition. These molecules and this surface are one of many combinations that were calculated for comparison, and need not be a working process.", "equation": "N–Hf(NH₂)(NEtMe)₂* + NH₃ → N–Hf(NH₂)₂(NEtMe)* + HNEtMe", "notation": "A star marks what is bound to the surface. The atoms before a grafted atom count the surface's hydrogens that its ligands have taken, and it may be bonded to more. NEtMe is ethylmethylamido.", "surface": "β-Si₃N₄(0001) with 6.0 NH₂ and 6.0 NH per nm², carrying the product of N–H* + Hf(NEtMe)₄ → N–Hf(NEtMe)₃* + HNEtMe, and then of N–Hf(NEtMe)₃* + NH₃ → N–Hf(NH₂)(NEtMe)₂* + HNEtMe. Its Hf atom is bonded to one NH and one NH₂ of the face's own", "molecules": ["Hf(NEtMe)₄, tetrakis(ethylmethylamido)hafnium (TEMAH)", "NH₃, ammonia", "HNEtMe, ethylmethylamine"], "series": [{"series": "on β-Si₃N₄(0001) with 6.0 NH₂ and 6.0 NH per nm²: first HfL₄ binds at N–H and loses L as HL; then NH₃ replaces the grafted group's L with NH₂, releasing HL; and in this step NH₃ replaces the grafted group's L with NH₂, releasing HL", "what_changes": "the ligand L", "here": "NEtMe"}, {"series": "on β-Si₃N₄(0001) with 6.0 NH₂ and 6.0 NH per nm²: NH₃ replaces one NEtMe of grafted Hf(NEtMe)₄ after another", "what_changes": "the number of ligands already replaced", "here": 1}], "method": {"structures": "The slab was cut from the bulk crystal, with five atomic planes. Its lowest layers are held at the bulk's places, and their cut bonds are capped with H. Its top was annealed with the learned potential PET-MAD-S 1.6, and r²SCAN+rVV10 then chose among several forms. The cell has r²SCAN+rVV10's own lattice constants. The crystal's own narrow channels run straight through the slab, to its held back. A learned potential (or in a few steps a rule) proposed the step's product, and r²SCAN+rVV10 in our DFT code relaxed it and the surface before the step. Lower forms may exist. The periodic cell is 13.16 by 13.16 Å at 120°, with about 10 Å of vacuum along z. For this record each method relaxed all but the 60 held atoms again, in that same cell, by our quasi-Newton optimiser on VASP's forces, to 0.015 eV/Å unless a doubt says otherwise.", "dft": "Plane-wave PAW DFT in VASP 6.6.1, with a cutoff of 520 eV, the Γ point alone, Gaussian smearing of 0.01 eV, a dipole correction, and no spin unless a note says so. A value is r²SCAN+rVV10's unless it names another method.", "vibrations": "Each method's force constants are from central differences of its forces, at ±0.03 Å, or ±0.015 Å for an H on C, N, O, F or another H. Only the atoms whose positions are listed move: the added and the reacting groups, some other groups whose bond to H the step stretches, shortens or turns, and some of the atoms that hold them. The others are held in place, and atoms that a translation of the slab relates share their constants.", "bands": "A band gathers nearby modes with one assignment, and gives their summed intensity and their mean wavenumber, weighted by the intensities of r²SCAN+rVV10's modes. Another method's modes, and those with every moving H replaced by D, are matched by overlap, and left out where that is poor. Modes under 300 cm⁻¹ aren't given, nor the slab's own, nor most that are dark because like groups move out of phase. A band's coupling is the kinetic energy that the held neighbours would have as free masses, as a share of its own. It's stated from 4%, where the band is less sure, and the band is left out from 8%, or from 30% for a ligand's own motion. Some that are given still lie among the slab's own phonons, and would mix with them.", "assignments": "Our code makes the assignments, by each bond's share of the potential energy and the bends' kinetic energies. Shares are rough for bends, and for bonds in a ring or a bridge, so a name with a share under half is unsure too. “On” lists a group's bonded neighbours, and a dash says nothing of a bond's order. Symmetric and antisymmetric compare a bridge's bonds to like atoms, and otherwise the like bonds of the atom that is named first. A skeletal bend changes the directions of the named atom's bonds to heavy atoms. Its share is scaled down above 1100 cm⁻¹, where such motion is mostly recoil. A group is called hydrogen-bonded if its H points towards a C, N, O or F within 2.2 Å, and weakly so within 2.6 Å. Those limits are 2.3 and 2.9 Å for a heavier chalcogen or halogen, and 1.8 and 2.05 Å for a hydride. A force constant is the Cartesian one between the bond's two atoms, along the bond, and not a valence one.", "intensities": "An intensity is the usual double-harmonic one, per mole of cells, for only the named directions of the field. The normal one is from the slope of the whole cell's dipole, so it includes the slab's screening, and is that for a field in the vacuum. That slope is found from the forces in fields of ±0.1 V/Å in PBEsol, and otherwise from the displacements. The in-plane one sums both directions, from PBEsol's Born charges by perturbation theory, with no dipole correction. These are rough on so few k-points, and what their sum misses zero by is taken off the slab's own heavy atoms. ", "anharmonicity": "“With anharmonicity” is an estimate for stretches of H, which takes each bond as a Morse oscillator whose exponent is from DFT's forces at ±0.06 Å, with one exponent for all of a carbon's H. It's rough for hydrogen-bonded groups."}, "known_errors": ["Against 27 measured bands of groups on oxides and nitrides, mostly as powders or films, r²SCAN+rVV10's wavenumbers (with anharmonicity for stretches of H, and otherwise harmonic) are a median 1.5% off, or 27 cm⁻¹, with 11 too high. 25 are within 6%, and the worst is 9% off. Of 24 differences of 20 cm⁻¹ or more between like bands, 19 have the right sign, and their median error is 60%. 2 more measured bands couldn't be matched with a calculated one. 1 hadn't finished, and couldn't turn the verdict. That missed our marks, which were a median of 2.5%, nine in ten within 6%, four signs in five, and differences to 50%.", "Intensities weren't checked on surfaces. In 21 measured bands of 8 small gases, r²SCAN+rVV10's are a median 18% off, and lie between 0.7 and 1.6 times the measured ones, which are themselves unsure by 10 to 20%.", "On 10 structures, letting one more shell of atoms move moved the bands above 1200 cm⁻¹ by a median of under 0.1% (at most 0.9%), and moved or split the lower ones by a median 0.7% (at most 7.4%). The former's intensities of over 10 km/mol changed by a median of under 1% (at most 87%).", "On 10 structures, a cutoff of 800 eV with finer grids (or on a metal a finer k-mesh and semicore shells) moved the bands above 1200 cm⁻¹ by a median 0.4% (at most 0.9%), and moved or split the lower ones by a median 0.2% (at most 2.1%). The former's intensities of over 10 km/mol changed by a median 3% (at most 25%).", "Wavenumbers are unscaled, and are for this one structure at rest, with its periodic images moving in phase. Overtones, Fermi resonances, line widths, temperature, other conformers and sites, and coupling to groups that are held are all left out."], "before_the_step": {"moving_atoms": "HfSi₂C₆H₂₁N₅", "modes_given": "64 of 105", "bands": [{"assignment": "antisymmetric N–H stretch of NH₂ on Hf", "at": "N184", "modes": 1, "harmonic_per_cm": {"r²SCAN+rVV10": 3560, "rev-vdW-DF2": 3456, "PBEsol": 3485}, "with_anharmonicity_per_cm": 3400, "harmonic_with_D_per_cm": 2621, "normal_intensity_km_per_mol": {"r²SCAN+rVV10": 0.0, "rev-vdW-DF2": 0.0, "PBEsol": 0.0}, "in_plane_intensity_km_per_mol": {"PBEsol": 0.6}, "bond_Å": {"r²SCAN+rVV10": 1.014, "rev-vdW-DF2": 1.023, "PBEsol": 1.023}, "force_constant_eV_per_Å2": 41.2}, {"assignment": "antisymmetric N–H stretch of weakly hydrogen-bonded NH₂ on Hf and Si", "at": "N142", "modes": 1, "harmonic_per_cm": {"r²SCAN+rVV10": 3533, "rev-vdW-DF2": 3421, "PBEsol": 3445}, "with_anharmonicity_per_cm": 3376, "harmonic_with_D_per_cm": 2599, "normal_intensity_km_per_mol": {"r²SCAN+rVV10": 0.2, "rev-vdW-DF2": 0.3, "PBEsol": 0.3}, "bond_Å": {"r²SCAN+rVV10": 1.016, "rev-vdW-DF2": 1.026, "PBEsol": 1.026}, "force_constant_eV_per_Å2": 40.3, "hydrogen_bond": "2.58 Å from H to N"}, {"assignment": "N–H stretch of weakly hydrogen-bonded NH on Hf and Si", "at": "N134", "modes": 1, "harmonic_per_cm": {"r²SCAN+rVV10": 3521, "rev-vdW-DF2": 3409, "PBEsol": 3418}, "with_anharmonicity_per_cm": 3361, "harmonic_with_D_per_cm": 2573, "bond_Å": {"r²SCAN+rVV10": 1.014, "rev-vdW-DF2": 1.024, "PBEsol": 1.025}, "force_constant_eV_per_Å2": 41.3, "hydrogen_bond": "2.45 Å from H to N"}, {"assignment": "symmetric N–H stretch of NH₂ on Hf", "at": "N184", "modes": 1, "harmonic_per_cm": {"r²SCAN+rVV10": 3476, "rev-vdW-DF2": 3374, "PBEsol": 3398}, "with_anharmonicity_per_cm": 3316, "harmonic_with_D_per_cm": 2514, "normal_intensity_km_per_mol": {"r²SCAN+rVV10": 1.1, "rev-vdW-DF2": 1.2, "PBEsol": 1.7}, "bond_Å": {"r²SCAN+rVV10": 1.014, "rev-vdW-DF2": 1.023, "PBEsol": 1.023}, "force_constant_eV_per_Å2": 41.2}, {"assignment": "symmetric N–H stretch of weakly hydrogen-bonded NH₂ on Hf and Si", "at": "N142", "modes": 1, "harmonic_per_cm": {"r²SCAN+rVV10": 3453, "rev-vdW-DF2": 3346, "PBEsol": 3362}, "with_anharmonicity_per_cm": 3295, "harmonic_with_D_per_cm": 2498, "normal_intensity_km_per_mol": {"r²SCAN+rVV10": 0.1, "rev-vdW-DF2": 0.1, "PBEsol": 0.2}, "bond_Å": {"r²SCAN+rVV10": 1.017, "rev-vdW-DF2": 1.027, "PBEsol": 1.027}, "force_constant_eV_per_Å2": 40.0, "hydrogen_bond": "2.58 Å from H to N"}, {"assignment": "antisymmetric C–H stretch of CH₃ on C", "at": "C160 C172", "modes": 4, "harmonic_per_cm": {"r²SCAN+rVV10": 3078, "rev-vdW-DF2": 2994, "PBEsol": 3014}, "range_per_cm": [3070, 3091], "by_field_per_cm": {"normal": 3086, "in_plane": 3074}, "with_anharmonicity_per_cm": 2949, "harmonic_with_D_per_cm": 2279, "normal_intensity_km_per_mol": {"r²SCAN+rVV10": 30, "rev-vdW-DF2": 26, "PBEsol": 21}, "in_plane_intensity_km_per_mol": {"PBEsol": 83}, "bond_Å": {"r²SCAN+rVV10": 1.094, "rev-vdW-DF2": 1.103, "PBEsol": 1.104}, "force_constant_eV_per_Å2": 29.5}, {"assignment": "C–H stretch of CH₃ on N", "at": "C175", "modes": 1, "harmonic_per_cm": {"r²SCAN+rVV10": 3075, "rev-vdW-DF2": 2997, "PBEsol": 3006}, "with_anharmonicity_per_cm": 2947, "harmonic_with_D_per_cm": 2272, "normal_intensity_km_per_mol": {"r²SCAN+rVV10": 1.7, "rev-vdW-DF2": 1.9, "PBEsol": 1.5}, "in_plane_intensity_km_per_mol": {"PBEsol": 24}, "bond_Å": {"r²SCAN+rVV10": 1.093, "rev-vdW-DF2": 1.102, "PBEsol": 1.104}, "force_constant_eV_per_Å2": 29.5}, {"assignment": "antisymmetric C–H stretch of CH₃ on N", "at": "C163", "modes": 1, "harmonic_per_cm": {"r²SCAN+rVV10": 3063, "rev-vdW-DF2": 2988, "PBEsol": 2992}, "with_anharmonicity_per_cm": 2923, "harmonic_with_D_per_cm": 2264, "normal_intensity_km_per_mol": {"r²SCAN+rVV10": 0.0, "rev-vdW-DF2": 0.1, "PBEsol": 0.1}, "in_plane_intensity_km_per_mol": {"PBEsol": 16}, "bond_Å": {"r²SCAN+rVV10": 1.095, "rev-vdW-DF2": 1.103, "PBEsol": 1.105}, "force_constant_eV_per_Å2": 29.2}, {"assignment": "C–H stretch of CH₂ on C and N", "at": "C161", "modes": 1, "harmonic_per_cm": {"r²SCAN+rVV10": 3019, "rev-vdW-DF2": 2943, "PBEsol": 2958}, "with_anharmonicity_per_cm": 2880, "harmonic_with_D_per_cm": 2230, "normal_intensity_km_per_mol": {"r²SCAN+rVV10": 9.7, "rev-vdW-DF2": 7.1, "PBEsol": 4.6}, "in_plane_intensity_km_per_mol": {"PBEsol": 7.7}, "bond_Å": {"r²SCAN+rVV10": 1.097, "rev-vdW-DF2": 1.105, "PBEsol": 1.107}, "force_constant_eV_per_Å2": 28.3}, {"assignment": "symmetric C–H stretch of CH₃ on C", "at": "C160 C172", "modes": 2, "harmonic_per_cm": {"r²SCAN+rVV10": 3002, "rev-vdW-DF2": 2926, "PBEsol": 2935}, "range_per_cm": [2999, 3006], "with_anharmonicity_per_cm": 2873, "harmonic_with_D_per_cm": 2157, "normal_intensity_km_per_mol": {"r²SCAN+rVV10": 1.7, "rev-vdW-DF2": 1.3, "PBEsol": 1.8}, "in_plane_intensity_km_per_mol": {"PBEsol": 81}, "bond_Å": {"r²SCAN+rVV10": 1.095, "rev-vdW-DF2": 1.103, "PBEsol": 1.104}, "force_constant_eV_per_Å2": 29.5}, {"assignment": "antisymmetric C–H stretch of CH₃ on N", "at": "C163 C175", "modes": 2, "harmonic_per_cm": {"r²SCAN+rVV10": 2947, "rev-vdW-DF2": 2862, "PBEsol": 2873}, "range_per_cm": [2943, 2949], "by_field_per_cm": {"normal": 2944, "in_plane": 2949}, "with_anharmonicity_per_cm": 2812, "harmonic_with_D_per_cm": 2180, "normal_intensity_km_per_mol": {"r²SCAN+rVV10": 51, "rev-vdW-DF2": 52, "PBEsol": 36}, "in_plane_intensity_km_per_mol": {"PBEsol": 57}, "bond_Å": {"r²SCAN+rVV10": 1.103, "rev-vdW-DF2": 1.112, "PBEsol": 1.114}, "force_constant_eV_per_Å2": 26.7}, {"assignment": "symmetric C–H stretch of CH₃ on N", "at": "C163", "share_percent": 55, "mixed_with": "C–H stretch of CH₂ on C and N (43%)", "modes": 1, "harmonic_per_cm": {"r²SCAN+rVV10": 2920, "rev-vdW-DF2": 2839, "PBEsol": 2842}, "with_anharmonicity_per_cm": 2780, "normal_intensity_km_per_mol": {"r²SCAN+rVV10": 110, "rev-vdW-DF2": 110, "PBEsol": 110}, "in_plane_intensity_km_per_mol": {"PBEsol": 2.2}, "bond_Å": {"r²SCAN+rVV10": 1.103, "rev-vdW-DF2": 1.112, "PBEsol": 1.114}, "force_constant_eV_per_Å2": 26.7}, {"assignment": "C–H stretch of CH₂ on C and N", "at": "C161 C173", "share_percent": 58, "mixed_with": "symmetric C–H stretch of CH₃ on N (42%)", "modes": 2, "harmonic_per_cm": {"r²SCAN+rVV10": 2907, "rev-vdW-DF2": 2823, "PBEsol": 2832}, "range_per_cm": [2904, 2912], "with_anharmonicity_per_cm": 2769, "normal_intensity_km_per_mol": {"r²SCAN+rVV10": 43, "rev-vdW-DF2": 21, "PBEsol": 13}, "in_plane_intensity_km_per_mol": {"PBEsol": 340}, "bond_Å": {"r²SCAN+rVV10": 1.105, "rev-vdW-DF2": 1.115, "PBEsol": 1.117}, "force_constant_eV_per_Å2": 26.2}, {"assignment": "antisymmetric C–H stretch of CH₂ on C and N", "at": "C173", "share_percent": 71, "mixed_with": "C–H stretch of CH₃ on N (28%)", "modes": 1, "harmonic_per_cm": {"r²SCAN+rVV10": 2899, "rev-vdW-DF2": 2814, "PBEsol": 2824}, "with_anharmonicity_per_cm": 2761, "harmonic_with_D_per_cm": 2149, "normal_intensity_km_per_mol": {"r²SCAN+rVV10": 9.2, "rev-vdW-DF2": 25, "PBEsol": 37}, "in_plane_intensity_km_per_mol": {"PBEsol": 24}, "bond_Å": {"r²SCAN+rVV10": 1.106, "rev-vdW-DF2": 1.116, "PBEsol": 1.118}, "force_constant_eV_per_Å2": 25.8}, {"assignment": "symmetric C–H stretch of CH₂ on C and N", "at": "C173", "share_percent": 66, "mixed_with": "symmetric C–H stretch of CH₃ on N (33%)", "modes": 1, "harmonic_per_cm": {"r²SCAN+rVV10": 2893, "rev-vdW-DF2": 2807, "PBEsol": 2809}, "with_anharmonicity_per_cm": 2755, "normal_intensity_km_per_mol": {"r²SCAN+rVV10": 6.4, "rev-vdW-DF2": 0.0, "PBEsol": 0.2}, "in_plane_intensity_km_per_mol": {"PBEsol": 200}, "bond_Å": {"r²SCAN+rVV10": 1.106, "rev-vdW-DF2": 1.116, "PBEsol": 1.118}, "force_constant_eV_per_Å2": 25.8}, {"assignment": "scissor of NH₂ on Hf and Si", "at": "N142", "modes": 1, "harmonic_per_cm": {"r²SCAN+rVV10": 1577, "rev-vdW-DF2": 1535, "PBEsol": 1508}, "harmonic_with_D_per_cm": 1170}, {"assignment": "scissor of NH₂ on Hf", "at": "N184", "modes": 1, "harmonic_per_cm": {"r²SCAN+rVV10": 1549, "rev-vdW-DF2": 1505, "PBEsol": 1478}, "harmonic_with_D_per_cm": 1149}, {"assignment": "scissor of CH₂ on C and N", "at": "C173", "share_percent": 48, "mixed_with": "antisymmetric deformation of CH₃ on C (34%)", "modes": 1, "harmonic_per_cm": {"r²SCAN+rVV10": 1503, "rev-vdW-DF2": 1460, "PBEsol": 1438}, "harmonic_with_D_per_cm": 1104, "normal_intensity_km_per_mol": {"r²SCAN+rVV10": 0.4, "rev-vdW-DF2": 0.2, "PBEsol": 0.4}, "in_plane_intensity_km_per_mol": {"PBEsol": 3.2}}, {"assignment": "antisymmetric deformation of CH₃ on N", "at": "C163 C175", "share_percent": 59, "mixed_with": "antisymmetric deformation of CH₃ on C (25%); scissor of CH₂ on C and N (12%)", "modes": 5, "harmonic_per_cm": {"r²SCAN+rVV10": 1482, "rev-vdW-DF2": 1439, "PBEsol": 1416}, "range_per_cm": [1460, 1495], "harmonic_with_D_per_cm": 1066, "normal_intensity_km_per_mol": {"r²SCAN+rVV10": 2.9, "rev-vdW-DF2": 3.2, "PBEsol": 4.5}, "in_plane_intensity_km_per_mol": {"PBEsol": 21}}, {"assignment": "antisymmetric deformation of CH₃ on C", "at": "C160 C172", "share_percent": 68, "mixed_with": "antisymmetric deformation of CH₃ on N (23%)", "modes": 3, "harmonic_per_cm": {"r²SCAN+rVV10": 1473, "rev-vdW-DF2": 1430, "PBEsol": 1407}, "range_per_cm": [1468, 1486], "harmonic_with_D_per_cm": 1058, "normal_intensity_km_per_mol": {"r²SCAN+rVV10": 7.5, "rev-vdW-DF2": 6.6, "PBEsol": 8.3}, "in_plane_intensity_km_per_mol": {"PBEsol": 4.3}}, {"assignment": "scissor of CH₂ on C and N", "at": "C161", "share_percent": 74, "mixed_with": "antisymmetric deformation of CH₃ on C (19%)", "modes": 1, "harmonic_per_cm": {"r²SCAN+rVV10": 1463, "rev-vdW-DF2": 1419, "PBEsol": 1396}, "normal_intensity_km_per_mol": {"r²SCAN+rVV10": 0.0, "rev-vdW-DF2": 0.1, "PBEsol": 0.0}, "in_plane_intensity_km_per_mol": {"PBEsol": 2.1}}, {"assignment": "umbrella of CH₃ on N", "at": "C163 C175", "modes": 2, "harmonic_per_cm": {"r²SCAN+rVV10": 1433, "rev-vdW-DF2": 1395, "PBEsol": 1368}, "range_per_cm": [1430, 1436], "normal_intensity_km_per_mol": {"r²SCAN+rVV10": 0.4, "rev-vdW-DF2": 0.2, "PBEsol": 0.0}, "in_plane_intensity_km_per_mol": {"PBEsol": 9.9}}, {"assignment": "wag of CH₂ on C and N", "at": "C161 C173", "share_percent": 59, "mixed_with": "umbrella of CH₃ on C (26%)", "modes": 2, "harmonic_per_cm": {"r²SCAN+rVV10": 1385, "rev-vdW-DF2": 1348, "PBEsol": 1330}, "range_per_cm": [1364, 1388], "normal_intensity_km_per_mol": {"r²SCAN+rVV10": 1.4, "rev-vdW-DF2": 1.3, "PBEsol": 1.7}, "in_plane_intensity_km_per_mol": {"PBEsol": 50}}, {"assignment": "umbrella of CH₃ on C", "at": "C160 C172", "share_percent": 72, "mixed_with": "wag of CH₂ on C and N (23%)", "modes": 2, "harmonic_per_cm": {"r²SCAN+rVV10": 1377, "rev-vdW-DF2": 1342, "PBEsol": 1319}, "range_per_cm": [1367, 1378], "normal_intensity_km_per_mol": {"r²SCAN+rVV10": 0.4, "rev-vdW-DF2": 0.3, "PBEsol": 0.7}, "in_plane_intensity_km_per_mol": {"PBEsol": 22}}, {"assignment": "twist of CH₂ on C and N", "at": "C161", "share_percent": 66, "modes": 1, "harmonic_per_cm": {"r²SCAN+rVV10": 1331, "rev-vdW-DF2": 1290, "PBEsol": 1277}, "normal_intensity_km_per_mol": {"r²SCAN+rVV10": 5.6, "rev-vdW-DF2": 5.2, "PBEsol": 5.5}, "in_plane_intensity_km_per_mol": {"PBEsol": 1.6}}, {"assignment": "twist of CH₂ on C and N", "at": "C173", "share_percent": 74, "mixed_with": "rock of CH₃ on C (20%)", "modes": 1, "harmonic_per_cm": {"r²SCAN+rVV10": 1294, "rev-vdW-DF2": 1252, "PBEsol": 1233}, "normal_intensity_km_per_mol": {"r²SCAN+rVV10": 0.0, "rev-vdW-DF2": 0.1, "PBEsol": 0.2}, "in_plane_intensity_km_per_mol": {"PBEsol": 3.9}}, {"assignment": "rock of CH₃ on N", "at": "C163 C175", "share_percent": 37, "mixed_with": "rock of CH₃ on C (19%)", "modes": 2, "harmonic_per_cm": {"r²SCAN+rVV10": 1235, "rev-vdW-DF2": 1199, "PBEsol": 1199}, "range_per_cm": [1229, 1237], "normal_intensity_km_per_mol": {"r²SCAN+rVV10": 13, "rev-vdW-DF2": 12, "PBEsol": 11}, "in_plane_intensity_km_per_mol": {"PBEsol": 140}}, {"assignment": "N–C stretch of CH₂ on C and N", "at": "C161", "share_percent": 34, "mixed_with": "N–C stretch of CH₃ on N (26%)", "modes": 1, "harmonic_per_cm": {"r²SCAN+rVV10": 1167, "rev-vdW-DF2": 1141, "PBEsol": 1164}, "bond_Å": {"r²SCAN+rVV10": 1.454, "rev-vdW-DF2": 1.458, "PBEsol": 1.45}, "force_constant_eV_per_Å2": 18.6}, {"assignment": "rock of CH₂ on C and N", "at": "C173", "share_percent": 21, "mixed_with": "rock of CH₃ on C (17%); rock of CH₃ on N (15%)", "modes": 1, "harmonic_per_cm": {"r²SCAN+rVV10": 1163, "rev-vdW-DF2": 1131}, "normal_intensity_km_per_mol": {"r²SCAN+rVV10": 0.0, "rev-vdW-DF2": 0.7}}, {"assignment": "N–C stretch of CH₃ on N", "at": "C175", "share_percent": 32, "mixed_with": "N–C stretch of CH₂ on C and N (23%)", "modes": 1, "harmonic_per_cm": {"r²SCAN+rVV10": 1134, "rev-vdW-DF2": 1107}, "normal_intensity_km_per_mol": {"r²SCAN+rVV10": 1.4, "rev-vdW-DF2": 1.8}, "bond_Å": {"r²SCAN+rVV10": 1.451, "rev-vdW-DF2": 1.456, "PBEsol": 1.447}, "force_constant_eV_per_Å2": 19.5}, {"assignment": "rock of CH₃ on N", "at": "C163 C175", "share_percent": 70, "modes": 2, "harmonic_per_cm": {"r²SCAN+rVV10": 1118, "rev-vdW-DF2": 1086, "PBEsol": 1074}, "range_per_cm": [1112, 1120], "normal_intensity_km_per_mol": {"r²SCAN+rVV10": 0.7, "rev-vdW-DF2": 1.0, "PBEsol": 1.2}}, {"assignment": "rock of CH₃ on C", "at": "C160 C172", "share_percent": 40, "mixed_with": "rock of CH₃ on N (29%)", "modes": 2, "harmonic_per_cm": {"r²SCAN+rVV10": 1090, "rev-vdW-DF2": 1060, "PBEsol": 1054}, "range_per_cm": [1086, 1096], "normal_intensity_km_per_mol": {"r²SCAN+rVV10": 0.7, "rev-vdW-DF2": 0.7, "PBEsol": 3.7}}, {"assignment": "C–C stretch of CH₃ on C", "at": "C160 C172", "share_percent": 35, "mixed_with": "N–C stretch of CH₃ on N (28%)", "modes": 2, "harmonic_per_cm": {"r²SCAN+rVV10": 1049, "rev-vdW-DF2": 1025, "PBEsol": 1037}, "range_per_cm": [1047, 1065], "bond_Å": {"r²SCAN+rVV10": 1.522, "rev-vdW-DF2": 1.528, "PBEsol": 1.52}, "force_constant_eV_per_Å2": 18.2}, {"assignment": "N–C stretch of CH₃ on N", "at": "C163", "share_percent": 35, "mixed_with": "C–C stretch of CH₃ on C (22%)", "modes": 1, "harmonic_per_cm": {"r²SCAN+rVV10": 1002, "rev-vdW-DF2": 980, "PBEsol": 996}, "bond_Å": {"r²SCAN+rVV10": 1.451, "rev-vdW-DF2": 1.455, "PBEsol": 1.445}, "force_constant_eV_per_Å2": 19.6}, {"assignment": "bend of NH on Hf and Si", "at": "N134", "share_percent": 65, "modes": 1, "harmonic_per_cm": {"r²SCAN+rVV10": 973, "rev-vdW-DF2": 953, "PBEsol": 939}}, {"assignment": "twist of NH₂ on Hf and Si", "at": "N142", "share_percent": 61, "mixed_with": "rock of NH₂ on Hf and Si (19%)", "modes": 1, "harmonic_per_cm": {"r²SCAN+rVV10": 919, "rev-vdW-DF2": 896, "PBEsol": 885}, "normal_intensity_km_per_mol": {"r²SCAN+rVV10": 0.1, "rev-vdW-DF2": 0.0, "PBEsol": 1.0}}, {"assignment": "N–C stretch of CH₂ on C and N", "at": "C173", "share_percent": 18, "mixed_with": "C–C stretch of CH₃ on C (18%); rock of CH₃ on C (17%)", "modes": 1, "harmonic_per_cm": {"r²SCAN+rVV10": 899, "rev-vdW-DF2": 874, "PBEsol": 875}, "normal_intensity_km_per_mol": {"r²SCAN+rVV10": 0.7, "rev-vdW-DF2": 0.0, "PBEsol": 1.3}, "bond_Å": {"r²SCAN+rVV10": 1.452, "rev-vdW-DF2": 1.456, "PBEsol": 1.447}, "force_constant_eV_per_Å2": 18.8}, {"assignment": "Si–N stretch of NH on Hf and Si", "at": "N134", "share_percent": 45, "modes": 1, "harmonic_per_cm": {"r²SCAN+rVV10": 888, "rev-vdW-DF2": 863, "PBEsol": 860}, "bond_Å": {"r²SCAN+rVV10": 1.702, "rev-vdW-DF2": 1.716, "PBEsol": 1.713}, "force_constant_eV_per_Å2": 21.3}, {"assignment": "C–C stretch of CH₃ on C", "at": "C160", "share_percent": 26, "mixed_with": "Si–N stretch of NH on Hf and Si (20%); N–C stretch of CH₂ on C and N (16%)", "modes": 1, "harmonic_per_cm": {"r²SCAN+rVV10": 884, "rev-vdW-DF2": 858, "PBEsol": 868}, "bond_Å": {"r²SCAN+rVV10": 1.53, "rev-vdW-DF2": 1.535, "PBEsol": 1.527}, "force_constant_eV_per_Å2": 16.8}, {"assignment": "wag of NH₂ on Hf and Si", "at": "N142", "modes": 1, "harmonic_per_cm": {"r²SCAN+rVV10": 817, "rev-vdW-DF2": 808, "PBEsol": 788}}, {"assignment": "rock of CH₂ on C and N", "at": "C173", "share_percent": 45, "mixed_with": "rock of CH₃ on C (42%)", "modes": 1, "harmonic_per_cm": {"r²SCAN+rVV10": 803, "rev-vdW-DF2": 784, "PBEsol": 770}, "harmonic_with_D_per_cm": 590, "normal_intensity_km_per_mol": {"r²SCAN+rVV10": 0.4, "rev-vdW-DF2": 0.1, "PBEsol": 0.0}, "in_plane_intensity_km_per_mol": {"PBEsol": 0.4}}, {"assignment": "Si–N stretch of NH₂ on Hf and Si", "at": "N142", "modes": 1, "harmonic_per_cm": {"r²SCAN+rVV10": 799, "rev-vdW-DF2": 771, "PBEsol": 782}, "harmonic_with_D_per_cm": 774, "bond_Å": {"r²SCAN+rVV10": 1.757, "rev-vdW-DF2": 1.77, "PBEsol": 1.764}, "force_constant_eV_per_Å2": 17.2}, {"assignment": "rock of CH₃ on C", "at": "C160", "share_percent": 46, "mixed_with": "rock of CH₂ on C and N (45%)", "modes": 1, "harmonic_per_cm": {"r²SCAN+rVV10": 792, "rev-vdW-DF2": 773, "PBEsol": 764}, "harmonic_with_D_per_cm": 586, "normal_intensity_km_per_mol": {"r²SCAN+rVV10": 1.9, "rev-vdW-DF2": 7.2, "PBEsol": 1.3}, "in_plane_intensity_km_per_mol": {"PBEsol": 0.1}}, {"assignment": "Hf–N stretch of NH₂ on Hf", "at": "N184", "share_percent": 64, "coupling_percent": 8, "modes": 1, "harmonic_per_cm": {"r²SCAN+rVV10": 530, "rev-vdW-DF2": 518, "PBEsol": 520}, "normal_intensity_km_per_mol": {"r²SCAN+rVV10": 1.3, "rev-vdW-DF2": 2.2, "PBEsol": 0.5}, "bond_Å": {"r²SCAN+rVV10": 2.102, "rev-vdW-DF2": 2.111, "PBEsol": 2.103}, "force_constant_eV_per_Å2": 13.5}, {"assignment": "Hf–N stretch of N on two C and Hf", "at": "N174", "share_percent": 27, "coupling_percent": 7, "modes": 1, "harmonic_per_cm": {"r²SCAN+rVV10": 515, "rev-vdW-DF2": 503, "PBEsol": 502}, "harmonic_with_D_per_cm": 459, "normal_intensity_km_per_mol": {"r²SCAN+rVV10": 0.0, "rev-vdW-DF2": 0.0, "PBEsol": 0.1}, "bond_Å": {"r²SCAN+rVV10": 2.065, "rev-vdW-DF2": 2.074, "PBEsol": 2.063}, "force_constant_eV_per_Å2": 14.9}], "strongest_left_out_for_their_coupling": ["bend of NH on Hf and Si", "Hf–N stretch of NH on Hf and Si", "wag of NH₂ on Hf", "skeletal bend at N on two C and Hf", "rock of CH₃ on C", "torsion of NH₂ on Hf"], "positions_Å": "Si86 1.54 9.80 11.80; Si89 3.88 11.60 11.72; N134 2.15 9.19 13.27; H139 1.99 8.21 13.49; N142 4.35 12.17 13.31; H146 5.36 12.17 13.43; H148 4.03 13.10 13.55; Hf159 2.89 10.57 14.70; C160 -0.76 10.13 16.11; C161 0.40 9.13 16.01; N162 1.71 9.74 16.16; C163 2.03 10.00 17.55; H164 -0.72 10.84 15.28; H165 -0.73 10.69 17.05; H166 -1.73 9.61 16.07; H167 0.27 8.35 16.78; H168 0.35 8.63 15.04; H169 1.37 10.75 18.01; H170 3.05 10.38 17.64; H171 1.95 9.09 18.16; C172 4.30 7.53 15.42; C173 5.05 8.69 16.06; N174 4.69 9.99 15.53; C175 5.61 10.99 16.04; H176 4.46 7.51 14.34; H177 3.22 7.62 15.61; H178 4.64 6.58 15.84; H179 4.89 8.67 17.16; H180 6.13 8.52 15.93; H181 5.28 12.00 15.77; H182 6.63 10.85 15.65; H183 5.68 10.96 17.14; N184 2.28 12.47 15.35; H185 1.64 12.55 16.13; H186 2.66 13.39 15.18"}, "after_the_step": {"moving_atoms": "HfSi₂C₃H₁₅N₅", "modes_given": "44 of 78", "bands": [{"assignment": "antisymmetric N–H stretch of NH₂ on Hf", "at": "N184 N187", "modes": 2, "harmonic_per_cm": {"r²SCAN+rVV10": 3583, "rev-vdW-DF2": 3479, "PBEsol": 3508}, "with_anharmonicity_per_cm": 3424, "harmonic_with_D_per_cm": 2638, "normal_intensity_km_per_mol": {"r²SCAN+rVV10": 0.9, "rev-vdW-DF2": 0.8, "PBEsol": 1.8}, "bond_Å": {"r²SCAN+rVV10": 1.012, "rev-vdW-DF2": 1.022, "PBEsol": 1.022}, "force_constant_eV_per_Å2": 41.7}, {"assignment": "antisymmetric N–H stretch of weakly hydrogen-bonded NH₂ on Hf and Si", "at": "N142", "modes": 1, "harmonic_per_cm": {"r²SCAN+rVV10": 3536, "rev-vdW-DF2": 3422, "PBEsol": 3446}, "with_anharmonicity_per_cm": 3378, "harmonic_with_D_per_cm": 2601, "normal_intensity_km_per_mol": {"r²SCAN+rVV10": 0.3, "rev-vdW-DF2": 0.3, "PBEsol": 0.2}, "bond_Å": {"r²SCAN+rVV10": 1.016, "rev-vdW-DF2": 1.026, "PBEsol": 1.026}, "force_constant_eV_per_Å2": 40.4, "hydrogen_bond": "2.60 Å from H to N"}, {"assignment": "N–H stretch of weakly hydrogen-bonded NH on Hf and Si", "at": "N134", "modes": 1, "harmonic_per_cm": {"r²SCAN+rVV10": 3522, "rev-vdW-DF2": 3413, "PBEsol": 3425}, "with_anharmonicity_per_cm": 3363, "harmonic_with_D_per_cm": 2574, "bond_Å": {"r²SCAN+rVV10": 1.014, "rev-vdW-DF2": 1.024, "PBEsol": 1.025}, "force_constant_eV_per_Å2": 41.4, "hydrogen_bond": "2.49 Å from H to N"}, {"assignment": "symmetric N–H stretch of NH₂ on Hf", "at": "N184 N187", "modes": 2, "harmonic_per_cm": {"r²SCAN+rVV10": 3494, "rev-vdW-DF2": 3391, "PBEsol": 3415}, "with_anharmonicity_per_cm": 3335, "harmonic_with_D_per_cm": 2527, "bond_Å": {"r²SCAN+rVV10": 1.012, "rev-vdW-DF2": 1.022, "PBEsol": 1.022}, "force_constant_eV_per_Å2": 41.7}, {"assignment": "symmetric N–H stretch of weakly hydrogen-bonded NH₂ on Hf and Si", "at": "N142", "modes": 1, "harmonic_per_cm": {"r²SCAN+rVV10": 3454, "rev-vdW-DF2": 3346, "PBEsol": 3362}, "with_anharmonicity_per_cm": 3296, "harmonic_with_D_per_cm": 2500, "normal_intensity_km_per_mol": {"r²SCAN+rVV10": 0.0, "rev-vdW-DF2": 0.1, "PBEsol": 0.2}, "bond_Å": {"r²SCAN+rVV10": 1.017, "rev-vdW-DF2": 1.027, "PBEsol": 1.027}, "force_constant_eV_per_Å2": 40.1, "hydrogen_bond": "2.60 Å from H to N"}, {"assignment": "antisymmetric C–H stretch of CH₃ on C", "at": "C172", "modes": 2, "harmonic_per_cm": {"r²SCAN+rVV10": 3090, "rev-vdW-DF2": 3005, "PBEsol": 3021}, "range_per_cm": [3087, 3100], "by_field_per_cm": {"normal": 3095, "in_plane": 3088}, "with_anharmonicity_per_cm": 2963, "harmonic_with_D_per_cm": 2288, "normal_intensity_km_per_mol": {"r²SCAN+rVV10": 10, "rev-vdW-DF2": 8.7, "PBEsol": 6.7}, "in_plane_intensity_km_per_mol": {"PBEsol": 26}, "bond_Å": {"r²SCAN+rVV10": 1.093, "rev-vdW-DF2": 1.102, "PBEsol": 1.104}, "force_constant_eV_per_Å2": 29.7}, {"assignment": "antisymmetric C–H stretch of CH₃ on N", "at": "C175", "modes": 1, "harmonic_per_cm": {"r²SCAN+rVV10": 3079, "rev-vdW-DF2": 2997, "PBEsol": 3002}, "with_anharmonicity_per_cm": 2950, "harmonic_with_D_per_cm": 2275, "normal_intensity_km_per_mol": {"r²SCAN+rVV10": 2.0, "rev-vdW-DF2": 1.7, "PBEsol": 1.9}, "in_plane_intensity_km_per_mol": {"PBEsol": 23}, "bond_Å": {"r²SCAN+rVV10": 1.093, "rev-vdW-DF2": 1.102, "PBEsol": 1.104}, "force_constant_eV_per_Å2": 29.5}, {"assignment": "symmetric C–H stretch of CH₃ on C", "at": "C172", "modes": 1, "harmonic_per_cm": {"r²SCAN+rVV10": 3012, "rev-vdW-DF2": 2933, "PBEsol": 2938}, "with_anharmonicity_per_cm": 2885, "harmonic_with_D_per_cm": 2165, "normal_intensity_km_per_mol": {"r²SCAN+rVV10": 0.5, "rev-vdW-DF2": 0.2, "PBEsol": 0.2}, "in_plane_intensity_km_per_mol": {"PBEsol": 34}, "bond_Å": {"r²SCAN+rVV10": 1.093, "rev-vdW-DF2": 1.102, "PBEsol": 1.104}, "force_constant_eV_per_Å2": 29.7}, {"assignment": "C–H stretch of CH₃ on N", "at": "C175", "modes": 1, "harmonic_per_cm": {"r²SCAN+rVV10": 2957, "rev-vdW-DF2": 2868, "PBEsol": 2882}, "with_anharmonicity_per_cm": 2828, "harmonic_with_D_per_cm": 2185, "normal_intensity_km_per_mol": {"r²SCAN+rVV10": 53, "rev-vdW-DF2": 54, "PBEsol": 42}, "in_plane_intensity_km_per_mol": {"PBEsol": 2.5}, "bond_Å": {"r²SCAN+rVV10": 1.102, "rev-vdW-DF2": 1.112, "PBEsol": 1.113}, "force_constant_eV_per_Å2": 27.1}, {"assignment": "antisymmetric C–H stretch of CH₂ on C and N", "at": "C173", "share_percent": 62, "mixed_with": "C–H stretch of CH₃ on N (38%)", "modes": 2, "harmonic_per_cm": {"r²SCAN+rVV10": 2905, "rev-vdW-DF2": 2818, "PBEsol": 2822}, "with_anharmonicity_per_cm": 2767, "harmonic_with_D_per_cm": 2137, "normal_intensity_km_per_mol": {"r²SCAN+rVV10": 53, "rev-vdW-DF2": 66, "PBEsol": 25}, "in_plane_intensity_km_per_mol": {"PBEsol": 370}, "bond_Å": {"r²SCAN+rVV10": 1.106, "rev-vdW-DF2": 1.116, "PBEsol": 1.118}, "force_constant_eV_per_Å2": 25.9}, {"assignment": "symmetric C–H stretch of CH₂ on C and N", "at": "C173", "share_percent": 75, "mixed_with": "C–H stretch of CH₃ on N (25%)", "modes": 1, "harmonic_per_cm": {"r²SCAN+rVV10": 2895, "rev-vdW-DF2": 2809}, "with_anharmonicity_per_cm": 2756, "normal_intensity_km_per_mol": {"r²SCAN+rVV10": 27, "rev-vdW-DF2": 12}, "bond_Å": {"r²SCAN+rVV10": 1.106, "rev-vdW-DF2": 1.116, "PBEsol": 1.118}, "force_constant_eV_per_Å2": 25.9}, {"assignment": "scissor of NH₂ on Hf and Si", "at": "N142", "modes": 1, "harmonic_per_cm": {"r²SCAN+rVV10": 1579, "rev-vdW-DF2": 1536, "PBEsol": 1510}, "harmonic_with_D_per_cm": 1171}, {"assignment": "scissor of NH₂ on Hf", "at": "N184 N187", "modes": 2, "harmonic_per_cm": {"r²SCAN+rVV10": 1534, "rev-vdW-DF2": 1493, "PBEsol": 1466}, "range_per_cm": [1527, 1540], "by_field_per_cm": {"normal": 1530, "in_plane": 1536}, "harmonic_with_D_per_cm": 1142}, {"assignment": "antisymmetric deformation of CH₃ on N", "at": "C175", "share_percent": 74, "mixed_with": "antisymmetric deformation of CH₃ on C (17%)", "modes": 2, "harmonic_per_cm": {"r²SCAN+rVV10": 1484, "rev-vdW-DF2": 1439, "PBEsol": 1417}, "range_per_cm": [1467, 1495], "harmonic_with_D_per_cm": 1066, "normal_intensity_km_per_mol": {"r²SCAN+rVV10": 1.2, "rev-vdW-DF2": 1.6, "PBEsol": 2.6}, "in_plane_intensity_km_per_mol": {"PBEsol": 3.1}}, {"assignment": "antisymmetric deformation of CH₃ on C", "at": "C172", "share_percent": 71, "mixed_with": "scissor of CH₂ on C and N (18%)", "modes": 2, "harmonic_per_cm": {"r²SCAN+rVV10": 1484, "rev-vdW-DF2": 1442, "PBEsol": 1420}, "range_per_cm": [1470, 1502], "harmonic_with_D_per_cm": 1075, "normal_intensity_km_per_mol": {"r²SCAN+rVV10": 4.4, "rev-vdW-DF2": 3.7, "PBEsol": 4.7}, "in_plane_intensity_km_per_mol": {"PBEsol": 4.6}}, {"assignment": "scissor of CH₂ on C and N", "at": "C173", "share_percent": 52, "mixed_with": "antisymmetric deformation of CH₃ on N (29%); antisymmetric deformation of CH₃ on C (17%)", "modes": 1, "harmonic_per_cm": {"r²SCAN+rVV10": 1481, "rev-vdW-DF2": 1438, "PBEsol": 1416}, "harmonic_with_D_per_cm": 1069, "normal_intensity_km_per_mol": {"r²SCAN+rVV10": 0.0, "rev-vdW-DF2": 0.0, "PBEsol": 0.0}, "in_plane_intensity_km_per_mol": {"PBEsol": 9.1}}, {"assignment": "umbrella of CH₃ on N", "at": "C175", "modes": 1, "harmonic_per_cm": {"r²SCAN+rVV10": 1435, "rev-vdW-DF2": 1398, "PBEsol": 1373}, "normal_intensity_km_per_mol": {"r²SCAN+rVV10": 0.1, "rev-vdW-DF2": 0.1, "PBEsol": 0.1}, "in_plane_intensity_km_per_mol": {"PBEsol": 5.3}}, {"assignment": "wag of CH₂ on C and N", "at": "C173", "share_percent": 42, "mixed_with": "umbrella of CH₃ on C (41%)", "modes": 1, "harmonic_per_cm": {"r²SCAN+rVV10": 1387, "rev-vdW-DF2": 1351, "PBEsol": 1334}, "normal_intensity_km_per_mol": {"r²SCAN+rVV10": 0.9, "rev-vdW-DF2": 0.8, "PBEsol": 0.7}, "in_plane_intensity_km_per_mol": {"PBEsol": 50}}, {"assignment": "umbrella of CH₃ on C", "at": "C172", "share_percent": 55, "mixed_with": "wag of CH₂ on C and N (38%)", "modes": 1, "harmonic_per_cm": {"r²SCAN+rVV10": 1365, "rev-vdW-DF2": 1332, "PBEsol": 1308}, "normal_intensity_km_per_mol": {"r²SCAN+rVV10": 0.4, "rev-vdW-DF2": 0.2, "PBEsol": 0.3}, "in_plane_intensity_km_per_mol": {"PBEsol": 0.2}}, {"assignment": "twist of CH₂ on C and N", "at": "C173", "share_percent": 73, "mixed_with": "rock of CH₃ on C (21%)", "modes": 1, "harmonic_per_cm": {"r²SCAN+rVV10": 1292, "rev-vdW-DF2": 1251, "PBEsol": 1231}, "normal_intensity_km_per_mol": {"r²SCAN+rVV10": 0.0, "rev-vdW-DF2": 0.0, "PBEsol": 0.1}, "in_plane_intensity_km_per_mol": {"PBEsol": 3.0}}, {"assignment": "rock of CH₃ on N", "at": "C175", "share_percent": 39, "mixed_with": "N–C stretch of CH₂ on C and N (19%); rock of CH₃ on C (17%)", "modes": 1, "harmonic_per_cm": {"r²SCAN+rVV10": 1238, "rev-vdW-DF2": 1203, "PBEsol": 1210}, "normal_intensity_km_per_mol": {"r²SCAN+rVV10": 8.3, "rev-vdW-DF2": 8.4, "PBEsol": 8.8}, "in_plane_intensity_km_per_mol": {"PBEsol": 100}}, {"assignment": "rock of CH₂ on C and N", "at": "C173", "share_percent": 23, "mixed_with": "rock of CH₃ on C (18%); rock of CH₃ on N (16%)", "modes": 1, "harmonic_per_cm": {"r²SCAN+rVV10": 1164, "rev-vdW-DF2": 1133}, "normal_intensity_km_per_mol": {"r²SCAN+rVV10": 1.7, "rev-vdW-DF2": 1.3}}, {"assignment": "N–C stretch of CH₃ on N", "at": "C175", "share_percent": 30, "mixed_with": "N–C stretch of CH₂ on C and N (22%)", "modes": 1, "harmonic_per_cm": {"r²SCAN+rVV10": 1132, "rev-vdW-DF2": 1105}, "normal_intensity_km_per_mol": {"r²SCAN+rVV10": 1.6, "rev-vdW-DF2": 2.2}, "bond_Å": {"r²SCAN+rVV10": 1.452, "rev-vdW-DF2": 1.457, "PBEsol": 1.447}, "force_constant_eV_per_Å2": 19.5}, {"assignment": "rock of CH₃ on N", "at": "C175", "share_percent": 66, "modes": 1, "harmonic_per_cm": {"r²SCAN+rVV10": 1111, "rev-vdW-DF2": 1077, "PBEsol": 1063}, "harmonic_with_D_per_cm": 855, "normal_intensity_km_per_mol": {"r²SCAN+rVV10": 0.1, "rev-vdW-DF2": 0.2, "PBEsol": 0.0}, "in_plane_intensity_km_per_mol": {"PBEsol": 1.1}}, {"assignment": "rock of CH₃ on C", "at": "C172", "share_percent": 44, "mixed_with": "rock of CH₃ on N (30%)", "modes": 1, "harmonic_per_cm": {"r²SCAN+rVV10": 1088, "rev-vdW-DF2": 1057, "PBEsol": 1055}, "normal_intensity_km_per_mol": {"r²SCAN+rVV10": 0.1, "rev-vdW-DF2": 0.1, "PBEsol": 2.5}}, {"assignment": "C–C stretch of CH₃ on C", "at": "C172", "share_percent": 40, "mixed_with": "N–C stretch of CH₃ on N (40%)", "modes": 1, "harmonic_per_cm": {"r²SCAN+rVV10": 1046, "rev-vdW-DF2": 1024, "PBEsol": 1037}, "bond_Å": {"r²SCAN+rVV10": 1.517, "rev-vdW-DF2": 1.523, "PBEsol": 1.515}, "force_constant_eV_per_Å2": 19.2}, {"assignment": "bend of NH on Hf and Si", "at": "N134", "share_percent": 73, "modes": 1, "harmonic_per_cm": {"r²SCAN+rVV10": 988, "rev-vdW-DF2": 968, "PBEsol": 953}}, {"assignment": "twist of NH₂ on Hf and Si", "at": "N142", "share_percent": 59, "mixed_with": "rock of NH₂ on Hf and Si (19%)", "modes": 1, "harmonic_per_cm": {"r²SCAN+rVV10": 915, "rev-vdW-DF2": 895, "PBEsol": 883}, "normal_intensity_km_per_mol": {"r²SCAN+rVV10": 0.1, "rev-vdW-DF2": 0.0, "PBEsol": 0.9}}, {"assignment": "N–C stretch of CH₂ on C and N", "at": "C173", "share_percent": 20, "mixed_with": "rock of CH₃ on C (19%); C–C stretch of CH₃ on C (16%)", "modes": 1, "harmonic_per_cm": {"r²SCAN+rVV10": 899, "rev-vdW-DF2": 875, "PBEsol": 876}, "normal_intensity_km_per_mol": {"r²SCAN+rVV10": 0.2, "rev-vdW-DF2": 0.0, "PBEsol": 1.0}, "bond_Å": {"r²SCAN+rVV10": 1.452, "rev-vdW-DF2": 1.456, "PBEsol": 1.446}, "force_constant_eV_per_Å2": 18.8}, {"assignment": "Si–N stretch of NH on Hf and Si", "at": "N134", "share_percent": 69, "modes": 1, "harmonic_per_cm": {"r²SCAN+rVV10": 885, "rev-vdW-DF2": 859, "PBEsol": 861}, "bond_Å": {"r²SCAN+rVV10": 1.704, "rev-vdW-DF2": 1.717, "PBEsol": 1.714}, "force_constant_eV_per_Å2": 21.0}, {"assignment": "wag of NH₂ on Hf and Si", "at": "N142", "modes": 1, "harmonic_per_cm": {"r²SCAN+rVV10": 816, "rev-vdW-DF2": 809, "PBEsol": 786}}, {"assignment": "rock of CH₂ on C and N", "at": "C173", "share_percent": 41, "mixed_with": "rock of CH₃ on C (39%)", "modes": 1, "harmonic_per_cm": {"r²SCAN+rVV10": 798, "rev-vdW-DF2": 782, "PBEsol": 770}, "harmonic_with_D_per_cm": 587, "normal_intensity_km_per_mol": {"r²SCAN+rVV10": 1.4, "rev-vdW-DF2": 0.0, "PBEsol": 0.5}, "in_plane_intensity_km_per_mol": {"PBEsol": 0.7}}, {"assignment": "Si–N stretch of NH₂ on Hf and Si", "at": "N142", "modes": 1, "harmonic_per_cm": {"r²SCAN+rVV10": 796, "rev-vdW-DF2": 769, "PBEsol": 778}, "harmonic_with_D_per_cm": 771, "bond_Å": {"r²SCAN+rVV10": 1.758, "rev-vdW-DF2": 1.772, "PBEsol": 1.766}, "force_constant_eV_per_Å2": 17.1}, {"assignment": "symmetric Hf–N stretch of NH₂ on Hf", "at": "N187", "share_percent": 79, "coupling_percent": 11, "modes": 1, "harmonic_per_cm": {"r²SCAN+rVV10": 594, "rev-vdW-DF2": 579, "PBEsol": 586}, "harmonic_with_D_per_cm": 555, "bond_Å": {"r²SCAN+rVV10": 2.05, "rev-vdW-DF2": 2.058, "PBEsol": 2.049}, "force_constant_eV_per_Å2": 16.2}, {"assignment": "antisymmetric Hf–N stretch of NH₂ on Hf", "at": "N184", "share_percent": 71, "mixed_with": "rock of NH₂ on Hf (15%)", "coupling_percent": 5, "modes": 1, "harmonic_per_cm": {"r²SCAN+rVV10": 527, "rev-vdW-DF2": 518, "PBEsol": 518}, "normal_intensity_km_per_mol": {"r²SCAN+rVV10": 0.0, "rev-vdW-DF2": 0.1, "PBEsol": 0.3}, "bond_Å": {"r²SCAN+rVV10": 2.086, "rev-vdW-DF2": 2.095, "PBEsol": 2.087}, "force_constant_eV_per_Å2": 14.5}, {"assignment": "rock of NH₂ on Hf", "at": "N187", "share_percent": 54, "coupling_percent": 9, "modes": 1, "harmonic_per_cm": {"r²SCAN+rVV10": 504, "rev-vdW-DF2": 498, "PBEsol": 494}, "harmonic_with_D_per_cm": 392}, {"assignment": "torsion of NH₂ on Hf", "at": "N184", "share_percent": 47, "mixed_with": "wag of NH₂ on Hf (28%); rock of NH₂ on Hf (21%)", "coupling_percent": 27, "modes": 1, "harmonic_per_cm": {"r²SCAN+rVV10": 448, "rev-vdW-DF2": 444, "PBEsol": 440}, "harmonic_with_D_per_cm": 328}], "strongest_left_out_for_their_coupling": ["bend of NH on Hf and Si", "wag of NH₂ on Hf", "skeletal bend at Si on four N", "skeletal bend at Hf on five N", "Hf–N stretch of N on two C and Hf", "rock of CH₃ on C"], "positions_Å": "Si86 1.54 9.80 11.81; Si89 3.88 11.60 11.72; N134 2.14 9.20 13.29; H139 1.95 8.23 13.52; N142 4.35 12.15 13.32; H146 5.37 12.14 13.43; H148 4.04 13.08 13.57; Hf159 2.92 10.54 14.74; C172 4.41 7.52 15.38; C173 5.11 8.68 16.06; N174 4.72 9.98 15.55; C175 5.62 11.00 16.07; H176 4.59 7.53 14.30; H177 3.33 7.56 15.55; H178 4.78 6.57 15.77; H179 4.93 8.63 17.15; H180 6.20 8.55 15.94; H181 5.27 12.00 15.82; H182 6.64 10.88 15.66; H183 5.71 10.95 17.16; N184 2.27 12.44 15.34; H185 1.67 12.52 16.15; H186 2.59 13.37 15.10; N187 1.82 9.64 16.21; H189 2.06 9.61 17.19; H190 0.87 9.31 16.11"}, "difference_spectrum": {"about": "r²SCAN+rVV10's harmonic spectrum of the moving groups alone, after the step less before, for a field along the normal, with Gaussian lines 20 cm⁻¹ wide at half height. These are its largest peaks above 950 cm⁻¹ that come from the bands given, each as the km/mol of one line of the same height. A band that only shifts makes a loss beside a gain, though one of the two can be too low or too weak to be listed. Gases aren't included. Nor are any groups that were held, whose intensities can change by as much or more, as an adsorbate screens or turns them.", "peaks": [{"per_cm": 3085, "loss": 22, "mostly": "antisymmetric C–H stretch of CH₃ on C"}, {"per_cm": 3019, "loss": 9.6, "mostly": "C–H stretch of CH₂ on C and N"}, {"per_cm": 2960, "mostly": "C–H stretch of CH₃ on N"}, {"per_cm": 2920, "mostly": "symmetric C–H stretch of CH₃ on N"}, {"per_cm": 2895, "mostly": "symmetric C–H stretch of CH₂ on C and N"}, {"per_cm": 1528, "mostly": "scissor of NH₂ on Hf"}, {"per_cm": 1331, "loss": 5.6, "mostly": "twist of CH₂ on C and N"}, {"per_cm": 1229, "loss": 5.0, "mostly": "rock of CH₃ on N"}, {"per_cm": 1167, "mostly": "N–C stretch of CH₂ on C and N"}, {"per_cm": 1064, "mostly": "C–C stretch of CH₃ on C"}, {"per_cm": 990, "mostly": "bend of NH on Hf and Si"}, {"per_cm": 971, "mostly": "bend of NH on Hf and Si"}], "held_groups": "By PBEsol's forces in fields of ±0.1 V/Å, and with each bond as a local mode, the held bonds' stretches' summed normal intensity goes from 296 to 302 km/mol for 23 N–H."}, "run_times": ["r²SCAN+rVV10 relaxation in VASP, after a rough warm-up in PBEsol, 2 runs (177 to 186 atoms): 604 to 665 s each on 32 vCPUs (AMD EPYC).", "r²SCAN+rVV10 force constants and dipole derivatives by finite differences in VASP, after a rough warm-up in PBEsol, 19 runs (177 to 186 atoms): 1,606 to 11,281 s each on 32 vCPUs (AMD EPYC, Intel Xeon).", "rev-vdW-DF2 relaxation in VASP, after a rough warm-up in PBEsol, 2 runs (177 to 186 atoms): 1,819 to 2,456 s each on 16 vCPUs (AMD EPYC).", "rev-vdW-DF2 force constants and dipole derivatives by finite differences in VASP, after a rough warm-up in PBEsol, 12 runs (177 to 186 atoms): 2,249 to 11,576 s each on 16 vCPUs (AMD EPYC, Intel Xeon).", "PBEsol relaxation in VASP, after a rough warm-up in PBEsol, 2 runs (177 to 186 atoms): 1,509 to 3,269 s each on 16 vCPUs (AMD EPYC, Intel Xeon).", "PBEsol force constants and dipole derivatives by finite differences in VASP, after a rough warm-up in PBEsol, 12 runs (177 to 186 atoms): 995 to 5,975 s each on 16 vCPUs (AMD EPYC, Intel Xeon).", "PBEsol Born charges by perturbation theory in VASP, after a rough warm-up in PBEsol, 2 runs (177 to 186 atoms): 4,098 to 10,188 s each on 16 vCPUs (AMD EPYC).", "PBEsol forces in two fields along the normal in VASP, after a rough warm-up in PBEsol, 2 runs (177 to 186 atoms): 577 to 682 s each on 16 vCPUs (AMD EPYC)."]}